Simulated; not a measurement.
{"formula": "Mo2Rh3Pt3", "space_group": "Pm", "property": "relaxed structure and formation energy", "method": {"name": "r²SCAN", "program": "dft", "known_error": "On alloys and other crystals with few anions or none in our tests, it missed measured formation enthalpies by 0.05 eV per atom and volumes by 1.5% on average. Its competing phases and elements may have used any of our builds. Put on one zero, their energies agreed within 0.13 meV per atom in nine of ten, but about one magnetic run in fifty ended in another state."}, "notes": ["A learned potential took the relaxation's first steps, and DFT finished it. No distortion of lower symmetry was looked for, except any that an order of spins or orbitals brings, so the crystal may be unstable against one.", "The values with spin–orbit coupling rest on a further run, with no atom moved. All the others leave it out.", "The hull is built from a list of measured and predicted phases of these elements, in the same method. Most of those were relaxed by a learned potential and then loosely by DFT, which in a few left the potential's cell as it was.", "In our tests the cohesive energies of 22 transition metals missed by 0.4 eV per atom on average, and a compound carries its elements' errors in proportion.", "The states at the Fermi level are averaged over about 0.1 eV.", "A label such as Mo1 counts that element's sites, in the structure's order.", "The formation energy is relative to bcc Mo, fcc Rh and fcc Pt.", "Our list of phases has no other structure of this formula, so none was compared."], "structure": {"cell": {"a": 5.483, "b": 4.445, "c": 5.513, "beta": 119.52}, "sites": [["Mo", "1a", 0, 0, 0], ["Mo", "1b", 0.3322, 0.5, 0.6815], ["Rh", "1a", 0.0041, 0, 0.5106], ["Rh", "1a", 0.4989, 0, 0.9999], ["Rh", "1b", 0.8402, 0.5, 0.6823], ["Pt", "1a", 0.5014, 0, 0.5124], ["Pt", "1b", 0.3301, 0.5, 0.1745], ["Pt", "1b", 0.8372, 0.5, 0.1785]], "relaxed_in": "r²SCAN", "before_relaxation": {"source": "a calculated one from the Open Quantum Materials Database", "space_group": "Pm", "cell": {"a": 5.523, "b": 4.46, "c": 5.54, "beta": 119.68}, "sites": [["Mo", "1a", 0, 0, 0], ["Mo", "1b", 0.3321, 0.5, 0.6772], ["Rh", "1a", 0.0041, 0, 0.5086], ["Rh", "1a", 0.4996, 0, 0.9992], ["Rh", "1b", 0.8391, 0.5, 0.6777], ["Pt", "1a", 0.5013, 0, 0.5107], ["Pt", "1b", 0.3294, 0.5, 0.1707], ["Pt", "1b", 0.837, 0.5, 0.175]]}}, "values": {"formation_energy_eV_per_atom": -0.259, "energy_above_hull_meV_per_atom": 43, "cohesive_energy_eV_per_atom": 5.84, "band_gap_eV": 0.0, "states_at_fermi_level_per_eV_per_atom": 1.19, "unenhanced_sommerfeld_coefficient_mJ_per_K2_per_mol_of_atoms": 2.8, "density_g_per_cm3": 15.42, "volume_Å3_per_atom": 14.61, "magnetic_order": "none", "formation_energy_with_spin_orbit_eV_per_atom": -0.259, "band_gap_with_spin_orbit_eV": 0.0, "states_at_fermi_level_with_spin_orbit_per_eV_per_atom": 1.12, "dimensions_of_bonding": 3, "is_polar": true, "nearest_neighbours_Å": {"Mo–Rh": 2.69, "Rh–Pt": 2.69, "Pt–Pt": 2.71}, "neighbours": {"Mo1 and Mo2": "6 Rh at 2.69 to 2.80 Å and 6 Pt at 2.72 to 2.81 Å [anticuboctahedron]", "Rh1": "4 Mo (1 at 2.71, 2 at 2.72 and 1 at 2.80 Å), 4 Pt (1 at 2.72, 2 at 2.73 and 1 at 2.76 Å) and 4 Rh (3 at 2.73 and 1 at 2.81 Å) [anticuboctahedron]", "Rh2 and Rh3": "6 Pt at 2.69 to 2.82 Å, 4 Mo at 2.69 to 2.78 Å and 2 Rh at 2.73 to 2.81 Å [anticuboctahedron]", "Pt1": "6 Rh at 2.69 to 2.82 Å, 4 Mo (1 at 2.73, 2 at 2.74 and 1 at 2.81 Å) and 2 Pt at 2.75 Å [anticuboctahedron]", "Pt2": "4 Pt (1 at 2.71, 2 at 2.75 and 1 at 2.77 Å), 4 Rh (1 at 2.72, 2 at 2.76 and 1 at 2.82 Å) and 4 Mo (3 at 2.72 and 1 at 2.79 Å) [anticuboctahedron]", "Pt3": "2 Pt at 2.71 and 2.77 Å, 6 Rh at 2.73 to 2.77 Å and 4 Mo (2 at 2.75, 1 at 2.76 and 1 at 2.77 Å) [anticuboctahedron]"}, "shortest_distances_of_other_pairs_Å": {"Mo–Mo": 3.81}, "lowest_mixture_of_other_formulas": [{"formula": "MoPt2", "space_group": "Immm", "share_of_atoms": 0.469, "formation_energy_eV_per_atom": -0.387, "structure_is_from": "the Materials Project"}, {"formula": "MoRh6Pt2", "space_group": "Fmm2", "share_of_atoms": 0.281, "formation_energy_eV_per_atom": -0.197, "structure_is_from": "our own calculations"}, {"formula": "MoRh3", "space_group": "P6_3/mmc", "share_of_atoms": 0.25, "formation_energy_eV_per_atom": -0.262, "structure_is_from": "the Materials Project"}], "energy_above_that_mixture_meV_per_atom": 43}, "notes_on_the_results": {"notes": ["No lower state came from starting with parallel or opposed spins."]}, "run_times": {"relaxation_and_ground_state": ["The learned potential PET-MAD, first guess at the structure, which DFT may not use (8 atoms): 10 s on 4 vCPUs (AMD EPYC).", "r²SCAN single point, 17 runs (8 atoms): from 13 s (256 k-points, light settings) to 42 s (256 k-points, spin-polarised, light settings) on 4 vCPUs (AMD EPYC), summing to 9.8 min.", "r²SCAN single point, 3 runs: from 22 s (8 atoms, 810 k-points) to 25 s (16 atoms, 128 k-points, spin-polarised, light settings) on 16 vCPUs (AMD EPYC), summing to 72 s.", "r²SCAN relaxation (8 atoms, 320 k-points, 5 steps): 17 s on 16 vCPUs (AMD EPYC).", "r²SCAN single point with band energies (8 atoms, 392 k-points, bands at 514 k-points): 21 s on 16 vCPUs (AMD EPYC).", "r²SCAN single point with density of states (8 atoms, 189 k-points, 1,512-point k-mesh for the density of states): 22 s on 16 vCPUs (AMD EPYC).", "r²SCAN+SOC single point with density of states (8 atoms, 189 k-points, 1,512-point k-mesh for the density of states): 56 s on 16 vCPUs (AMD EPYC).", "Together these used 90 vCPU-minutes."]}}